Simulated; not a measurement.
{"material": "amorphous Ta₂O₅", "defect": "Mo in place of Ta", "method": "These results are calculated by density functional theory, in the hybrid HSE06 unless a key names another functional. The film is modelled by 6 periodic cells, with no surface, which were chosen from 8 for a low energy and a wide gap. First the learned potential PET-MAD-S 1.6 quenched them from the melt at about 70 K/ps, with springs to keep hot anions from pairing. r²SCAN then aged each by keeping whichever of over 100 local disturbances lowered it, and r²SCAN+rVV10 relaxed it to zero stress. Plain r²SCAN then relaxed its atoms once more. Each site is a random Ta atom of a cell. The film only relaxes about the defect, and isn't melted or annealed with it, so an impurity that was there during growth may be bonded otherwise. Our plane-wave PAW DFT code relaxed each charge at fixed volume and spin, first in r²SCAN (500 eV) from distorted starts and from the neighbouring charges' structures, and then in HSE06 (450 eV) from the best of those, at Γ. Spin–orbit coupling and zero-point motion are left out. Charged cells have Kumagai and Oba's correction, and vertical levels that of Gake et al., both in our own code, with the film's dielectric constants from perturbation theory in r²SCAN, at Γ in one to three of its cells.", "known_error": "In our tests, mostly on vacancies, H and main-group guests in oxides and nitrides, a site's thermodynamic level in HSE06 moved by 0.05 eV in VASP at the same structures (root mean square), by 0.2 in a cell four times as large, and by 0.2 with 60% more starts, which moved a mean of six sites by 0.1. Most hardly moved, and a few by 1 eV or more. Those starts moved HSE06's vertical levels by 0.4 eV, and formation energies in both HSE06 and r²SCAN by 0.2, apart from two sites in Si₃N₄. Where we compared them, HSE06's gaps of such cells lay from about 1.5 eV under measured ones (SiO₂ and AlN) to about 1 over (Nb₂O₅), so whether a level near an edge is in a real film's gap isn't settled.", "check_against_measurements": "In HSE06, eleven vertical levels in amorphous oxides were 0.9 eV from measured absorption, photoemission and detrapping energies (root mean square), which misses our bar of 0.6, though an absorption also has the attraction that these leave out. The error in a change was 1.2 eV, against 2.1 for predicting none. HSE06's thermodynamic levels in two silicate glasses failed against redox potentials in melts: under 80% of pairs were in order, and changes were worse than predicting none. A melt compensates each charge and these cells don't, and the errors follow the defect's charge, by about 1 eV for each unit.", "definitions": "A level is the Fermi level at which two relaxed charges are equal in energy, whatever barrier lies between them. A vertical level keeps the atoms of its first charge, and has no attraction between electron and hole. Each method's edges are its own highest filled and lowest empty levels of the same cell with nothing added. They can be tail states, and they and the film's own traps can lie on the miscoordinated atoms that a fast quench leaves. U is the level at which a charge gains an electron less that at which it loses one. It is given only at sites where every carrier is on or beside the defect, and the spin on the Mo changes in both steps with no bond between anions made or broken, so its mean needn't be the difference of the mean levels. A carrier counts as spread if under about half of it lies in a sphere of 15 atoms' volume. So small a cell can't hold a shallow, hydrogen-like state. A state with no unpaired electron is spin-restricted. Each method has its own state of each charge, which is the lowest that it found, except that one with a spread carrier has to be 0.7 eV lower to count, and one with a carrier trapped elsewhere 0.5 eV. Charges that weren't tried can be lower, as the film itself can trap further carriers. A bond is any contact within 0.45 Å of the covalent radii's sum that no third atom bridges at over 80°. Formation energies have the Fermi level at the method's own valence edge, and exchange atoms with bcc Mo and bcc Ta. They leave out what the glass itself gained, where undoing the defect shows a gain. If the Mo held all the change, its formal valence would be the charge plus 5. An atom's spin or share is that in its Voronoi cell.", "charges_tried": ["+1", "0", "−1", "−2"], "site": "1 of 6", "place_angstrom": [8.63, 6.63, 6.84], "bonds_of_the_Ta_that_was_there_in_r2scan": "O at 1.81, O at 1.89, O at 1.93, O at 1.97, O at 2.05 Å", "the_host_cells_atoms_by_number_of_bonds_in_r2scan": {"O": {"2": 53, "3": 22}, "Ta": {"5": 9, "6": 20, "7": 1}}, "structure_before_relaxing_made_from_the_r2scan_host": {"lattice_angstrom": [[11.413, -0.349, -0.217], [-0.349, 11.32, 0.13], [-0.217, 0.13, 11.125]], "positions_angstrom": {"O1": [8.39, 8.03, 9.64], "O2": [5.21, 3.06, 1.51], "O3": [7.69, 10.3, 8.72], "O4": [4.25, 1.83, 8.13], "O5": [6.27, 1.08, 4.28], "O6": [5.85, 6.81, 9.1], "O7": [4.13, 5.44, 6.31], "O8": [10.69, 1.02, 4.06], "O9": [8.63, 0.53, 6.04], "O10": [5.92, 9.08, 10.5], "O11": [3.2, 9.25, 10.87], "O12": [-0.06, 3.34, 7.17], "O13": [9.57, 10.36, 0.02], "O14": [6.86, 10.73, 1.04], "O15": [0.57, 10.47, 2.25], "O16": [1.5, 1.7, 1.94], "O17": [8.65, 8.27, 1.44], "O18": [6.28, 3.87, 9.94], "O19": [6.14, 5.51, 0.68], "O20": [3.11, 7.39, 8.04], "O21": [9.28, 5.94, 2.8], "O22": [1.87, -0.03, 10.65], "O23": [9.98, 3.54, 9.46], "O24": [7.25, 4.32, 3.04], "O25": [9.88, 3.52, 2.8], "O26": [8.43, 2.85, 4.96], "O27": [3.79, 1.83, 3.54], "O28": [4.26, 0.06, 5.82], "O29": [0.79, 9.4, 8.11], "O30": [2.76, 4.32, 2.14], "O31": [4.85, 0.27, 10.2], "O32": [7.99, 2.65, 7.74], "O33": [5.07, 8.6, 1.82], "O34": [8.62, 4.3, 0.26], "O35": [10.56, 4.83, 5.13], "O36": [10.38, 7.06, 7.51], "O37": [-0.1, 9.56, 10.89], "O38": [4.64, -0.11, 1.82], "O39": [7.36, 7.9, 7.12], "O40": [9.51, 7.58, 5.26], "O41": [2.03, 5.76, 4.74], "O42": [10.84, 8.05, 3.03], "O43": [1.51, 5.67, 7.2], "O44": [3.31, 2.27, -0.01], "O45": [3.38, 6.04, 10.67], "O46": [-0.06, 10.22, 5.11], "O47": [5.37, 9.81, 4.08], "O48": [7.79, 2.05, 1.37], "O49": [1.08, 4.5, 9.56], "O50": [0.58, 5.94, 2.25], "O51": [5.66, 3.14, 6.14], "O52": [4.26, 6.37, 3.05], "O53": [8.23, 5.36, 8.29], "O54": [10.3, 0.76, 1.53], "O55": [6.51, 0.71, 7.27], "O56": [1.75, 1.97, 8.68], "O57": [1.31, 8.18, 5.63], "O58": [0.87, 3.44, 4.14], "O59": [4.16, 7.89, 5.22], "O60": [0.0, 1.75, 10.65], "O61": [-0.08, 3.71, 1.16], "O62": [7.08, 7.5, 3.71], "O63": [2.76, 10.75, 8.67], "O64": [1.24, 7.51, 9.92], "O65": [10.34, 6.47, 0.13], "O66": [8.16, 1.45, 9.95], "O67": [2.15, 7.98, 2.87], "O68": [8.76, 9.84, 3.85], "O69": [7.89, 5.47, 5.55], "O70": [9.85, 9.88, 6.76], "O71": [5.2, 9.53, 7.87], "O72": [10.32, 0.97, 8.2], "O73": [2.59, 10.44, 4.03], "O74": [3.85, 4.58, 8.75], "O75": [2.52, 3.27, 6.22], "Ta76": [1.1, 9.34, 3.69], "Ta77": [3.37, 2.61, 1.91], "Ta78": [4.61, 0.02, 3.74], "Ta79": [1.64, 9.44, 9.86], "Ta80": [-0.04, 2.52, 2.77], "Ta81": [3.16, 1.22, 9.7], "Ta82": [8.88, 4.51, 4.22], "Ta83": [5.29, 7.96, 3.55], "Ta84": [5.01, 10.03, 0.52], "Ta85": [5.13, 5.49, 10.12], "Ta86": [-0.27, 8.85, 6.7], "Ta87": [9.63, 10.88, 5.09], "Ta88": [9.72, 8.22, -0.1], "Ta89": [4.08, 3.7, 7.03], "Ta90": [6.92, 3.82, 1.33], "Ta91": [2.92, 6.97, 6.23], "Ta92": [0.11, 2.85, 9.08], "Ta93": [0.8, 4.33, 5.88], "Ta94": [10.36, 4.92, 1.32], "Ta95": [4.39, 11.24, 7.65], "Ta96": [8.16, 3.8, 9.28], "Ta97": [2.38, 6.06, 2.94], "Ta98": [8.56, 0.57, 0.56], "Ta99": [8.53, 0.69, 8.09], "Ta100": [6.61, 8.67, 8.83], "Ta101": [0.32, 0.05, 0.55], "Ta102": [9.0, 7.9, 3.32], "Ta103": [2.12, 6.02, 9.21], "Ta104": [7.01, 1.89, 5.72], "Mo105": [8.63, 6.63, 6.84]}}, "gap_in_hse06_ev": 4.85, "gap_in_r2scan_ev": 3.75, "levels": [{"charges": "+1/0", "above_valence_edge_in_hse06_ev": 2.69, "below_conduction_edge_in_hse06_ev": 2.16, "above_valence_edge_in_r2scan_ev": 2.14}, {"charges": "0/−1", "above_valence_edge_in_hse06_ev": 3.55, "below_conduction_edge_in_hse06_ev": 1.3, "above_valence_edge_in_r2scan_ev": 2.88}, {"charges": "−1/−2", "above_valence_edge_in_hse06_ev": 4.46, "below_conduction_edge_in_hse06_ev": 0.39, "above_valence_edge_in_r2scan_ev": 3.73}], "vertical_levels": [{"from_charge": "+1", "to_charge": "0", "above_valence_edge_in_hse06_ev": 3.8, "below_conduction_edge_in_hse06_ev": 1.05}, {"from_charge": "0", "to_charge": "+1", "above_valence_edge_in_hse06_ev": 1.61, "below_conduction_edge_in_hse06_ev": 3.25}, {"from_charge": "0", "to_charge": "−1", "above_valence_edge_in_hse06_ev": 4.64, "below_conduction_edge_in_hse06_ev": 0.22}, {"from_charge": "−1", "to_charge": "0", "above_valence_edge_in_hse06_ev": 2.42, "below_conduction_edge_in_hse06_ev": 2.44}, {"from_charge": "−2", "to_charge": "−1", "above_valence_edge_in_hse06_ev": 3.0, "below_conduction_edge_in_hse06_ev": 1.86}], "u_by_charge_in_hse06_ev": {"0": 0.86, "−1": 0.91}, "states_in_hse06": [{"charge": "+1", "unpaired_electrons": 0, "lowest_of_the_charges_tried_at_fermi_levels": "below 2.69 eV", "formation_energy_in_r2scan_ev": 1.48, "correction_included_in_hse06_ev": 0.04, "bonds_of_the_added_Mo": "O at 1.71, O at 1.79, O at 1.83, O at 1.87, O at 2.03 Å", "unpaired_electrons_tried_in_either_method": [0], "starts": {"HSE06": 1, "r²SCAN": 6}, "largest_force_ev_per_angstrom": 0.036}, {"charge": "0", "unpaired_electrons": 1, "carriers": "on or beside the defect", "lowest_of_the_charges_tried_at_fermi_levels": "above 2.69 eV and below 3.55 eV", "formation_energy_in_r2scan_ev": 3.62, "bonds_of_the_added_Mo": "O at 1.72, O at 1.87, O at 1.90, O at 1.98, O at 1.99 Å", "atoms_with_most_spin": [{"atom": "Mo105", "spin": 0.75}], "unpaired_electrons_tried_in_either_method": [1], "starts": {"HSE06": 1, "r²SCAN": 6}, "largest_force_ev_per_angstrom": 0.02}, {"charge": "−1", "unpaired_electrons": 2, "carriers": "on or beside the defect", "lowest_of_the_charges_tried_at_fermi_levels": "above 3.55 eV and below 4.46 eV", "formation_energy_in_r2scan_ev": 6.49, "correction_included_in_hse06_ev": 0.08, "bonds_of_the_added_Mo": "O at 1.83, O at 1.88, O at 1.91, O at 2.05, O at 2.09 Å", "atoms_with_most_spin": [{"atom": "Mo105", "spin": 1.48}], "other_minima": [{"uncorrected_energy_over_this_in_hse06_ev": 0.46, "unpaired_electrons": 0}], "unpaired_electrons_tried_in_either_method": [0, 2], "starts": {"HSE06": 2, "r²SCAN": 11}, "largest_force_ev_per_angstrom": 0.027}, {"charge": "−2", "unpaired_electrons": 3, "carriers": "on or beside the defect", "lowest_of_the_charges_tried_at_fermi_levels": "above 4.46 eV", "formation_energy_in_r2scan_ev": 10.23, "correction_included_in_hse06_ev": 0.27, "bonds_of_the_added_Mo": "O at 1.98, O at 2.03, O at 2.05, O at 2.07, O at 2.09, O at 2.45 Å", "atoms_with_most_spin": [{"atom": "Mo105", "spin": 2.27}, {"atom": "O69", "spin": 0.12, "from_the_added_atom_angstrom": 2.0, "bonds": "Ta at 1.81, Mo at 2.05 Å"}, {"atom": "O36", "spin": 0.1, "from_the_added_atom_angstrom": 2.0, "bonds": "Ta at 1.83, Mo at 2.03 Å"}], "other_minima": [{"uncorrected_energy_over_this_in_hse06_ev": 0.22, "unpaired_electrons": 1, "carriers": "some trapped elsewhere in the film"}], "unpaired_electrons_tried_in_either_method": [1, 3], "starts": {"HSE06": 2, "r²SCAN": 9}, "largest_force_ev_per_angstrom": 0.022, "relaxed_positions_of_atoms_that_moved_over_0.15_angstrom": {"O3": [7.75, 10.24, 8.59], "O10": [5.91, 9.12, 10.35], "O15": [0.66, 10.6, 2.23], "O16": [1.51, 1.87, 2.08], "O35": [10.36, 4.9, 5.36], "O36": [10.58, 7.16, 7.54], "O39": [7.58, 7.75, 7.19], "O40": [9.69, 7.64, 5.17], "O42": [10.84, 8.2, 2.86], "O58": [0.74, 3.53, 4.21], "O69": [7.61, 5.5, 5.37], "O71": [5.26, 9.48, 7.73], "Ta82": [8.7, 4.59, 4.25], "Ta84": [5.11, 9.92, 0.42], "Ta100": [6.73, 8.55, 8.59], "Mo105": [8.93, 6.4, 6.67]}}]}